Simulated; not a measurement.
{"formula": "Nb3SiN", "space_group": "Cmcm", "property": "optical response and colour of a metal", "method": {"name": "r²SCAN", "program": "dft", "known_error": "In our tests on 21 metals, its reflectance near 633 nm missed the measured one by 4 percentage points in the median, but by 19 to 28 in copper, TiN and AuAl₂, and in an earlier test by 38 in VN."}, "notes": ["The spectrum is that of independent particles, without local fields or spin–orbit coupling. The free electrons' damping isn't calculated, but taken as 0.1 eV. The transitions between bands are smeared by 0.1 eV, and their lifetimes, which would smooth peaks and dips, are left out.", "A reflectance is a flat surface's at normal incidence, and the colour is that of its mirror reflection in daylight. They and ε are means over polarisations. The film is free-standing and has that mean ε, and the sunlight is AM1.5G. The sphere is far smaller than the wavelength, and a value for a range is a mean over photon energy.", "The lowest plasmon is taken as the first energy at which ε₁ rises through zero with an ε₂ under 2, or under 5 if that zero is sharp. The strongest peak of energy loss can lie far higher. Over 8 eV ε₁ often grazes zero, so the plasmon can be many eV wide, and another zero could have counted. Its energy hasn't been tested against measurement."], "structure": {"cell": {"a": 3.319, "b": 10.395, "c": 8.171}, "sites": [["Nb", "4c", 0, 0.059, 0.25], ["Nb", "8f", 0, 0.3631, 0.0499], ["Si", "4c", 0, 0.7478, 0.25], ["N", "4a", 0, 0, 0]], "relaxed_in": "r²SCAN", "starting_structure": "a calculated one from the Open Quantum Materials Database"}, "values": {"unscreened_plasma_energy_of_free_electrons_eV": 3.48, "least_unscreened_plasma_energy_over_polarisations_eV": 2.38, "polarisation_of_plasmon_and_onset": "along c", "lowest_plasmon_eV": 20.46, "interband_onset_eV": null, "reflectance_percent": {"450 nm": 57, "550 nm": 56, "633 nm": 54, "650 nm": 55}, "permittivity_at_633_nm": {"ε1": 2.2, "ε2": 24}, "interband_ε2": {"0.5 eV": 76, "0.75 eV": 54, "1 eV": 50, "1.25 eV": 39, "1.5 eV": 30, "2 eV": 23, "3 eV": 16, "5 eV": 8.9}, "colour_CIELAB": {"L*": 79, "a*": -2, "b*": -1, "C*": 2}, "sunlight_absorbed_by_an_opaque_piece_percent": 39, "daylight_through_a_10_nm_film_percent": 18, "width_of_hyperbolic_range_eV": 0.0, "absorption_of_a_small_sphere_in_water_um2_per_um3": {"400 to 700 nm": 12, "700 to 1350 nm": 4.4}, "mean_interband_ε2_from_800_to_2500_nm": 48}, "ground_state": {"method": "r²SCAN", "program": "dft", "energy_above_hull_meV_per_atom": 29, "magnetic_order": "none"}, "notes_on_the_results": {"notes": ["The free electrons' plasma energy is 3.48 eV (2.9 along a, 2.4 along b and 4.7 along c). The plasmon is given for light polarised along c, where the crystal conducts best. That polarisation's ε₁ first rises through zero at 1.78 eV, but with an ε₂ of 16 that is too damped to count as a plasmon. The lowest zero that is sharp, or has little loss, is the plasmon at 20.46 eV.", "Up to 8 eV, the mean ε₂ of the transitions between bands has a local peak of 10 at 6.7 eV. For light polarised along c, the ε₂ of the transitions between bands is already over 1 at 0.3 eV, the lowest energy that is looked at, so no onset is given. A clear window, in which it stays under 1 just above the plasmon, is looked for only where the plasmon lies under 5 eV.", "At 633 nm, by axis, ε is 5.1 + 26i along a, −1.6 + 30i along b and 2.9 + 17i along c. Depending on the polarisation, it reflects 55% along a, 61% along b and 48% along c, a contrast of 13 points.", "The absorption of a small sphere of it in water has no strong, clear peak between 0.5 and 5 eV, but rises to 58 μm² per μm³ by 5 eV. The sphere's plasmon needs ε₁ near −3.5 and a small ε₂.", "From 0.3 eV, the lowest energy that is looked at, to 1.77 eV, ε₁ is negative for one polarisation and positive for another, and that is the widest of several such stretches. But to count as hyperbolic it has to be larger in size than ε₂ in both, and no such range is 0.05 eV wide. Within that stretch it comes nearest at 0.48 eV, where ε is 3.2 + 76i along a, 40 + 63i along b and −80 + 122i along c."]}, "run_times": {"this_property": ["r²SCAN single point with independent-particle optics (10 atoms, 432 k-points, 216-point k-mesh for the optics, 124 bands, k·p interpolation between the k-points): 1.8 min on 4 vCPUs (AMD EPYC)."]}}